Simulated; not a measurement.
{"formula": "Zr4Ti3Co2", "space_group": "C2/m", "property": "orbital make-up of the electronic states", "method": {"name": "r²SCAN, with Löwdin's projections of the states", "program": "our DFT code", "known_error": "In our tests on 61 crystals, our DFT code and VASP agreed within 0.05 eV on a centre and 1 point on a share nine times in ten, but another choice of orbitals often changes a share by 10 to 60% of itself, and typically moves a centre by 0.1 eV, or by 0.3 for an early metal's d and 0.7 for a metal's p."}, "notes": ["Our DFT code projects the states on free atoms' orbitals, made orthogonal by Löwdin's method, and our own script averages over energy, so counts and shares are approximate.", "A shell's centre is the mean energy of the middle 80% of its filled states, over all its element's atoms, and its marks are the means around their 10% and 90% points. Its count includes its share of the bonds, so a formally empty shell has one too.", "Energies are from the Fermi level, and states are counted down to −12 eV, or −17 for Zr 4d and Ti 3d. A shell may have gaps between its marks, so its centre is a mean and needn't be a level. Weight in a distant band can pull a mark far out, and the centre too.", "Densities of states are of both spins, and are converged to about 5%, except beside narrow peaks and in dips. Those at the Fermi level are averaged over about 0.1 eV, so beside a steep edge they take in its tail.", "The rest of the states lies in shells that aren't named, such as most elements' outer s, or in no orbital, as between the atoms. Most metals' empty p shells aren't projected on, so their neighbours' counts and shares take in part of that weight.", "The remaining notes are on the crystal's structure and ground state.", "r²SCAN puts the magnetic metals Cr, Fe and Co too low in energy beside many of their compounds, so one that has been made can seem unstable, most of all where that element is among its competing phases."], "values": {"filled_shells": {"Zr 4d": {"electrons_per_atom": 3.2, "centre_eV": -1.53, "lower_mark_eV": -3.2, "upper_mark_eV": -0.3}, "Ti 3d": {"electrons_per_atom": 2.9, "centre_eV": -1.62, "lower_mark_eV": -3.2, "upper_mark_eV": -0.3}, "Co 3d": {"electrons_per_atom": 7.9, "centre_eV": -2.25, "lower_mark_eV": -3.1, "upper_mark_eV": -1.0}}, "states_at_the_fermi_level_per_eV_per_atom": 0.92, "mean_states_per_eV_per_atom_in_ranges_from_the_fermi_level": {"−1.5 to 0 eV": 1.18, "−0.3 to 0 eV": 1.02, "0 to 0.3 eV": 1.03, "0 to 1.5 eV": 1.15}, "shares_at_the_fermi_level_percent": {"Zr 4d": 43, "Ti 3d": 30, "Co 3d": 12, "the rest": 14}, "states_at_the_fermi_level_per_eV_per_atom_of_its_element": {"Zr 4d": 0.9, "Ti 3d": 0.84, "Co 3d": 0.52}}, "structure": {"cell": {"a": 15.821, "b": 3.093, "c": 7.658, "beta": 116.64}, "sites": [["Zr", "4i", 0.2379, 0, 0.1792], ["Zr", "4i", 0.3912, 0, 0.6242], ["Ti", "2a", 0, 0, 0], ["Ti", "4i", 0.074, 0, 0.695], ["Co", "4i", 0.3932, 0, 0.0472]], "relaxed_in": "r²SCAN", "starting_structure": "a calculated one from the Alexandria database"}, "ground_state": {"method": "r²SCAN", "program": "our DFT code", "energy_above_hull_meV_per_atom": 101, "magnetic_order": "none"}, "notes_on_the_results": {"notes": ["Within 1.5 eV of the Fermi level the density of states, per eV and atom and averaged over about 0.1 eV, is highest (1.70) at the upper end of that range. Within 1.5 eV of the Fermi level it is lowest (0.92) at the Fermi level."]}, "run_times": {"this_property": ["Our DFT code, r²SCAN single point with density of states (9 atoms, 720 k-points, 4,840-point k-mesh for the density of states): 78 s on 16 vCPUs (AMD EPYC)."]}}